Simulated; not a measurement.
{"formula": "Ca3WO6", "space_group": "R-3", "property": "point defect", "of": {"defect": "Ca on W's site", "site": ["W", "3b", 0, 0, 0.5]}, "method": {"name": "DD-RSH-CAM supercell at one k-point, with the atoms held where r²SCAN left them after a search in PBEsol, and corrected for its size", "program": "VASP 6.6.1, with our DFT code for the band gap and the permittivities, and pydefect 0.10.1 for the correction"}, "notes": ["Each charge's spin was chosen at a k-point that splits degenerate levels, and in PBEsol unless another came close there, so a higher one may be the true one. This Ca has no valence electron left to give once the defect's charge is −4, so at 0 the further holes are on the host's atoms. Only the nearest neighbours are listed, so longer bonds may be left out.", "The remaining notes are on the crystal's structure and ground state.", "In a wide-gap oxide of Ti, V, Nb, Ta, Mo or W, the gap in r²SCAN is typically 0 to 15% below the measured edge of absorption, by our tests."], "caution": "Some of these results are doubtful; see the notes after them.", "structure": {"cell": {"a": 9.358, "c": 10.968}, "sites": [["Ca", "18f", 0.0415, 0.2697, 0.2057], ["W", "3a", 0, 0, 0], ["W", "3b", 0, 0, 0.5], ["O", "18f", 0.0261, 0.1773, 0.896], ["O", "18f", 0.0275, 0.1852, 0.4039]], "relaxed_in": "r²SCAN", "starting_structure": "a calculated one from the Alexandria database"}, "values": {"host_band_gap_eV": 6.45, "stable_charges": null, "transition_levels": [{"charges": "+3/+1", "above_valence_band_eV": null, "below_conduction_band_eV": null}, {"charges": "+1/0", "above_valence_band_eV": null, "below_conduction_band_eV": null}, {"charges": "0/-3", "above_valence_band_eV": 3.59, "below_conduction_band_eV": 2.86}, {"charges": "-3/-4", "above_valence_band_eV": 4.26, "below_conduction_band_eV": 2.19}]}, "ground_state": {"method": "r²SCAN", "program": "our DFT code", "energy_above_hull_meV_per_atom": 0, "magnetic_order": "none"}, "notes_on_the_results": {"notes": ["Charges from +4 to −4 were calculated, in a supercell of 80 atoms whose images lie 11.0 Å apart. There, at one mean-value k-point, away from Γ, VASP relaxed 43 defect structures with PBEsol, and then, with r²SCAN, the best at each charge that the defect held. A relaxation stops, often at its first step in the second functional, once it is predicted to gain under 4 meV more in the first or 8 meV in the second, and that gain is counted. One that runs out of steps may have up to 50 meV left. The size correction (after Kumagai and Oba) uses a static permittivity of 12.3 to 14.2 by axis. Of two sites it is on the one that is lowest at a charge of −4, by 0.33 eV in PBEsol. Its other charges were started only there, and on another site its levels may differ.", "VASP then ran DD-RSH-CAM on eight of the defect's structures and on the perfect cell, with the atoms held. Those are the states that were stable in r²SCAN or might become so, and the hybrid hasn't tested any other charge. The valence-band top is the perfect cell's highest level, moved by r²SCAN's step from its k-point to the true top, and the gap of 6.4 eV is DD-RSH-CAM's by our DFT code. These values leave out spin–orbit coupling, which narrows the ground state's gap by 0.07 eV. DD-RSH-CAM's share of exact exchange falls from 100% at short range to 27% at long range, which is the inverse of the crystal's electronic permittivity, and is half way between at 0.3 Å. Where a band edge is made of d levels whose shell isn't full, DD-RSH-CAM's gap can be far too wide: by 1 to 3 eV in the monoxides from MnO to NiO (Liu et al., 2020, J. Phys.: Condens. Matter 32, 015502). In our tests it is 0.7 eV too wide in TiO₂, whose shell is empty, and in LiCoO₂, whose cobalt has no moment, it is 6.5 eV where HSE06 gives 4.2.", "The study in r²SCAN has these doubts. At a charge of +3, but for the move of the valence-band top to HSE06's, holes are bound hardly more deeply than in the perfect crystal, if at all, and may lie on the host. So that charge isn't counted. At a charge of +1, but for the move of the valence-band top to HSE06's, holes are bound hardly more deeply than in the perfect crystal, if at all, and may lie on the host. So that charge isn't counted. By this method a hole also traps itself in the perfect crystal, by 0.87 eV, so no more than the rest of its depth binds it to the defect. Whether a charge more positive than 0 is stable isn't known, since that turns on an energy that this method can't give. The hybrid ran only on its structures, so a level beside a charge of +3 and +1 isn't settled here either.", "As the Fermi level rises through the gap, the defect's charge seems to go from +3 to +1, then 0, then −3, then −4. (+3/+1) isn't settled: at a charge of +2, a further electron may well be held like the one before it, but this method can't show by how much. Whatever that state's energy, the charges +3 and +1 cross 1.40 eV above the valence-band top and 5.05 eV below the conduction-band bottom. The charge of +1 may not be stable at all, since the state at a charge of +2 may lie lower. (+1/0) isn't settled, and came out 2.42 eV above the valence-band top and 4.03 eV below the conduction-band bottom. (0/−3) lies 3.59 eV above the valence-band top and 2.86 eV below the conduction-band bottom. It takes more than one electron at once (negative U), and there the charge −1 lies 0.78 eV higher and −2 lies 0.57 eV higher. (−3/−4) lies 4.26 eV above the valence-band top and 2.19 eV below the conduction-band bottom.", "Counting from the valence-band top, the study from r²SCAN's energies, in HSE06's gap of 4.9 eV, has (+3/+1) unsettled at 0.12 eV; (+1/0) at 1.27 eV; (0/−2) at 2.05 eV; (−2/−3) unsettled at 2.29 eV; (−3/−4) at 3.25 eV. That puts (+1/0) 3.61 eV, (0/−2) 2.83 eV and (−3/−4) 1.62 eV below HSE06's conduction-band bottom. That study's energy at a charge of −3 isn't plain r²SCAN's, whose self-interaction tends to spread a carrier. The trapped hole's energy is taken from its orbital, as calculated in the same structure without that carrier. Not all of that study's levels are settled.", "At a charge of −4, it has 6 O at 2.31 Å, where W had 6 O at 1.93 Å. At a charge of −3, with one unpaired electron and 75% of the atoms' spin on one O, it has 6 O at 2.24 to 2.33 Å, where W had 6 O at 1.93 Å. At a charge of 0, it has 5 O at 2.15 to 2.33 Å, where W had 6 O at 1.93 Å (of which 1 O is now 2.81 Å away), and lies 0.3 Å off the site, and one O atom has moved 2.8 Å off its site, and two O have formed a bond of 1.47 Å. At a charge of +1, with one unpaired electron and 74% of the atoms' spin on one O, it has 5 O at 2.10 to 2.33 Å, where W had 6 O at 1.93 Å (of which 1 O is now 2.80 Å away), and lies 0.4 Å off the site, and one O atom has moved 2.8 Å off its site, and two O have formed a bond of 1.47 Å. At a charge of +3, with three unpaired electrons and 83% of the atoms' spin on three O, it has 6 O at 2.16 to 2.43 Å, where W had 6 O at 1.93 Å, and one O atom has moved 2.0 Å off its site, and two O have formed a bond of 1.42 Å.", "At a charge of +3, DD-RSH-CAM leaves a force of 2.7 eV/Å, net of any in the perfect cell, on an atom, so that state might gain up to some tenths of an eV by relaxing. With self-interaction taken out, the study in r²SCAN traps a hole 3.25 eV from the valence-band top, at a charge of −3. Methods can differ by half an eV or more on such a carrier, even on one structure."], "on_the_method": {"known_error": "This sort of defect wasn't checked systematically, but donors' levels deeper than 0.1 eV were 0.4 eV from measured ones on average, and anion vacancies' 0.2 eV."}}, "run_times": {"this_property": ["Our DFT code, r²SCAN DFPT permittivity and Born charges with their ground state (20 atoms, 54 k-points, further k-points of its own for the field's response): 12 s on 16 vCPUs (AMD EPYC).", "Our DFT code, RPA@r²SCAN dielectric matrix at one q-point with its ground state (20 atoms, 4 k-points, 1,157 empty bands, 150 eV screening cutoff): 27 s on 16 vCPUs (AMD EPYC).", "Our DFT code, DD-RSH-CAM single point (20 atoms, 3×3×3 k-mesh): 36 s on 16 vCPUs (AMD EPYC).", "Our DFT code, DD-RSH-CAM's screened stand-in single point with band energies (20 atoms, 3×3×3 k-mesh, bands at 2 k-points): 62 s on 16 vCPUs (AMD EPYC).", "Our DFT code, r²SCAN single point (20 atoms, 54 k-points): 12 s on 4 vCPUs (AMD EPYC).", "Our DFT code, HSE06 single point with band energies (20 atoms, 3×3×3 k-mesh, bands at 2 k-points): 48 s on 16 vCPUs (AMD EPYC).", "Our DFT code, r²SCAN single point with band energies (20 atoms, 81 k-points, bands at 4 k-points): 12 s on 4 vCPUs (AMD EPYC).", "Our DFT code, r²SCAN DFPT Γ-point phonons, permittivity and Born charges with their ground state (20 atoms, 54 k-points, further k-points of its own for the field's response): 42 s on 16 vCPUs (AMD EPYC).", "pydefect, finite-size charge corrections, 58 runs: 2 to 5 s each on 4 vCPUs, summing to 2.3 min.", "Its runs, timed or not, include those on the perfect crystal, and the semilocal search for the defect's structures."]}}